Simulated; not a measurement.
{"molecule": "Ir(iPr-amd)(CO)2", "what": "The cross section and rate for the ionisation of dicarbonyl(N,N'-diisopropylacetamidinato)iridium by electrons, with its polarisability, in the gas", "formula": "C10H17IrN2O2", "ligands": {"iPr-amd": "N,N'-diisopropylacetamidinato", "CO": "carbonyl"}, "about": "Each species is calculated as one molecule in vacuum, in its lowest form found. Molecules are chosen to fill series, and some have never been made.", "series": ["The ions of Ir(CO)2X, in the gas", "The ions of Ir(iPr-amd)(CO)ₙ, in the gas"], "method": {"structure": "The lowest form found of the neutral, a singlet, from starts that the learned potential OrbMol-v2 proposed. It was relaxed in ωB97X-D3(BJ), in PySCF.", "cross_section": "The binary-encounter-Bethe (BEB) model of Kim and Rudd (Phys. Rev. A 50, 3954), a formula with no fitted constant, on the binding and kinetic energies of Hartree–Fock orbitals from PySCF 2.15.1. Those are in def2-TZVP. The level with the largest share (99%) of the orbital that ωB97X-D3(BJ)'s ion lacks is moved to ωB97M-V's vertical ionisation energy, as is any that lies above that, and the others keep Hartree–Fock's energies, which are often too deep. The rates depend strongly on those levels, so they're rougher than the peak. It's the total over all the ions that a collision gives, but leaves out excitation followed by autoionisation. Orbitals of like energies are listed together. Atoms beyond Ne have that basis uncontracted, and SBKJC core potentials, after Huo and Kim (Chem. Phys. Lett. 319, 576). Ionisation from those cores is left out.", "on_G₀W₀'s_levels": "The same sum, on ωB97X-D3(BJ)'s orbitals in that basis, with their binding energies from PySCF's G₀W₀ (density-fitted, by analytic continuation), and with no level moved. Each estimates a band of the photoelectron spectrum, without spin–orbit coupling, though beyond about 20 eV a real band often breaks up into satellites. Levels that DFT puts deeper than 40 eV only keep DFT's energies, and are marked so. A level's make-up is Löwdin's, in the free atoms' orbitals.", "dipole_and_polarisability": "ωB97M-V without its VV10 term, in PySCF, with all electrons in x2c-TZVPPall and diffuse functions. The polarisability is the electronic part alone, from the dipole in small static fields."}, "checks_against_measurements": ["On 1 measured peak cross section of a transition metal's compound, BEB on Hartree–Fock's levels is off by 0.30 Å² (2.0%), but that is too few to judge. BEB on G₀W₀'s levels is off by 9.7%.", "The rates, and the cross sections away from the peak, aren't checked.", "On 23 measured first photoelectron bands of transition metals' compounds (mostly closed shells), G₀W₀ is off by a mean of 0.25 eV (2.6%) and at most 0.7 eV, which passes the limit of 5% that was set beforehand. Their deeper levels aren't checked.", "On 16 measured polarisabilities (of hydrides, halides, three metallocenes and OsO4), ωB97M-V is off by a mean of 0.31 Å³ (3.6%), which passes the limit of 6% that was set beforehand, as do its trends. It had no case like this one, so this counts as unchecked."], "vertical_ionisation_energy_eV": {"ωB97M-V": 7.41, "PBE0-D3(BJ)": 7.29, "r²SCAN-D4": 7.21, "B2GP-PLYP-D3(BJ)": 7.59}, "Hartree–Fock_orbitals_[binding_eV,kinetic_eV,electrons]": [[8.5, 51.7, 2, "moved to the ionisation energy"], [9.2, 48.1, 2], [9.8, 54.1, 2], [10.9, 52.2, 2], [11.1, 54.5, 2], [11.8, 46.4, 2], [12.3, 40.3, 2], [12.8, 36.8, 2], [13.3, 38.6, 2], [13.6, 33.1, 4], [14.0, 32.0, 2], [14.2, 35.8, 2], [14.7, 28.7, 6], [15.6, 28.9, 4], [16.0, 28.9, 2], [16.5, 28.7, 4], [16.7, 52.9, 2], [17.1, 35.2, 2], [17.2, 50.1, 4], [17.3, 44.5, 2], [18.0, 41.1, 2], [18.1, 50.5, 2], [18.7, 43.2, 2], [18.9, 34.1, 2], [20.0, 42.9, 2], [21.2, 40.3, 2], [21.6, 65.9, 2], [22.2, 59.1, 2], [23.0, 39.8, 2], [25.4, 35.0, 4], [27.4, 39.7, 4], [29.1, 37.7, 2], [32.0, 47.0, 2], [34.9, 48.7, 2], [40.5, 77.1, 4], [66.2, 59.9, 6], [113.6, 45.7, 2], [306.8, 436.0, 20], [422.9, 601.8, 4], [561.5, 794.4, 4]], "BEB_cross_section_Å²": {"8 eV": 0.112, "10 eV": 0.625, "12 eV": 1.6, "15 eV": 4.11, "20 eV": 10.7, "30 eV": 21.6, "50 eV": 31.5, "70 eV": 34.1, "100 eV": 33.8, "200 eV": 27.6, "500 eV": 16.5, "1000 eV": 10.1}, "its_peak": {"eV": 80, "Å²": 34.3}, "BEB_rate_coefficient_for_Maxwellian_electrons_m³_per_s": {"kT = 2 eV": {"value": 9.8e-16, "with_the_methods'_highest_and_lowest_ionisation_energies": [9.2e-16, 1.1e-15]}, "kT = 3 eV": {"value": 6.6e-15, "with_the_methods'_highest_and_lowest_ionisation_energies": [6.4e-15, 6.9e-15]}, "kT = 5 eV": {"value": 4.1e-14, "with_the_methods'_highest_and_lowest_ionisation_energies": [4e-14, 4.2e-14]}, "kT = 10 eV": {"value": 2.2e-13, "with_the_methods'_highest_and_lowest_ionisation_energies": [2.2e-13, 2.2e-13]}}, "on_G₀W₀'s_levels": {"G₀W₀_levels_[binding_eV,kinetic_eV,electrons,make-up]": [[7.6, 54.0, 2, "63% N 2p"], [7.8, 47.6, 2, "76% Ir 5d, 20% Ir 6s"], [8.6, 55.5, 2, "66% Ir 5d"], [9.3, 52.5, 2, "63% Ir 5d"], [9.8, 55.7, 2, "61% Ir 5d, 22% O 2p"], [10.6, 47.8, 2, "37% N 2p, 28% C 2p"], [11.2, 41.5, 2, "31% N 2p, 28% C 2p"], [11.8, 36.9, 2, "65% C 2p"], [12.3, 39.1, 2, "58% C 2p, 20% H 1s"], [12.6, 33.9, 4, "56% C 2p, 30% H 1s"], [12.9, 33.0, 2, "47% C 2p, 29% H 1s"], [13.1, 37.1, 2, "43% C 2p, 29% H 1s"], [13.8, 29.6, 6, "57% C 2p, 35% H 1s"], [14.5, 29.6, 4, "64% C 2p, 28% H 1s"], [14.8, 30.6, 2, "59% C 2p, 27% H 1s"], [15.1, 38.5, 2, "51% C 2p, 23% O 2p"], [15.2, 47.6, 4, "50% O 2p, 38% C 2p"], [15.2, 52.3, 2, "62% O 2p, 31% C 2p"], [15.4, 30.1, 2, "65% C 2p, 23% H 1s"], [15.6, 34.4, 2, "51% C 2p"], [15.6, 47.6, 2, "47% O 2p, 37% C 2p"], [15.8, 46.9, 2, "40% C 2p, 24% O 2p"], [15.9, 55.3, 2, "34% O 2p, 21% Ir 5d"], [16.6, 38.9, 2, "47% C 2p"], [17.1, 33.6, 2, "50% C 2p, 26% N 2p"], [17.7, 43.0, 2, "36% C 2p"], [18.5, 61.7, 2, "32% O 2p, 26% C 2s"], [18.9, 43.1, 2, "27% C 2s, 25% C 2p"], [18.9, 53.8, 2, "30% C 2s, 20% O 2p"], [20.4, 40.8, 2, "29% C 2s, 23% N 2p"], [22.4, 35.8, 4, "48% C 2s, 33% H 1s"], [23.7, 43.3, 2, "39% C 2s, 22% C 2p"], [23.8, 38.1, 2, "43% C 2s, 26% H 1s"], [25.2, 38.7, 2, "58% C 2s"], [27.0, 47.6, 2, "36% N 2s, 28% C 2s"], [29.4, 49.5, 2, "41% N 2s, 33% C 2s"], [34.0, 78.2, 4, "57% O 2s"], [59.1, 60.6, 4, "99% Ir 5p", "DFT's"], [59.9, 60.2, 2, "97% Ir 5p", "DFT's"], [102.5, 46.8, 2, "95% Ir 5s", "DFT's"], [280.7, 435.5, 20, "99% C 1s", "DFT's"], [392.1, 601.3, 4, "100% N 1s", "DFT's"], [524.7, 793.7, 4, "100% O 1s", "DFT's"]], "BEB_cross_section_Å²": {"8 eV": 0.115, "10 eV": 1.14, "12 eV": 2.73, "15 eV": 6.39, "20 eV": 14.9, "30 eV": 27.4, "50 eV": 37.8, "70 eV": 40.2, "100 eV": 39.4, "200 eV": 31.7, "500 eV": 18.8, "1000 eV": 11.4}, "its_peak": {"eV": 76, "Å²": 40.3}, "BEB_rate_coefficient_for_Maxwellian_electrons_m³_per_s": {"kT = 2 eV": 1.6e-15, "kT = 3 eV": 1e-14, "kT = 5 eV": 5.8e-14, "kT = 10 eV": 2.8e-13}, "agreement": "Its first level, at 7.56 eV, is 2% above ωB97M-V's vertical ionisation energy without its spin–orbit shift. Its peak is 17% above that on Hartree–Fock's levels, and its rate at kT = 3 eV is 52% above theirs."}, "in_ωB97M-V": {"dipole_moment_D": 4.81, "mean_polarisability_Å³": 26.8}, "atoms_in_ωB97X-D3(BJ)_Å": "Ir 0.000 0.000 0.000; C 0.903 -3.266 -1.607; C -0.210 -3.237 -0.555; C -1.595 -3.258 -1.198; N -0.087 -2.062 0.290; C 0.590 -2.005 1.434; C 1.172 -3.201 2.134; N 0.676 -0.741 1.831; C 1.449 -0.231 2.950; C 0.707 0.944 3.585; C 2.857 0.163 2.498; H 0.841 -2.371 -2.247; H 0.820 -4.157 -2.250; H 1.896 -3.270 -1.132; H -0.115 -4.136 0.078; H -1.725 -4.156 -1.822; H -2.381 -3.244 -0.429; H -1.734 -2.375 -1.842; H 1.588 -2.938 3.113; H 0.400 -3.971 2.272; H 1.975 -3.637 1.520; H 1.533 -1.024 3.713; H 1.251 1.317 4.467; H 0.612 1.776 2.870; H -0.305 0.643 3.894; H 2.799 0.934 1.712; H 3.447 0.566 3.336; H 3.392 -0.704 2.079; C -0.658 0.218 -1.720; O -1.061 0.316 -2.791; C 0.279 1.829 0.137; O 0.478 2.955 0.244", "run_times": ["ωB97X-D3(BJ) relaxations of a neutral species, with its vibrations, and its single points in four functionals and with spin–orbit coupling, and its ions at that structure, its Hartree–Fock orbitals and its dipole in small fields, in PySCF (32 atoms): 2,071 s on 32 vCPUs (AMD EPYC).", "ωB97X-D3(BJ) single points of a neutral and its cation, with the neutral's Hartree–Fock orbitals and G0W0 levels, in PySCF (32 atoms): 1,212 s on 32 vCPUs (AMD EPYC)."]}